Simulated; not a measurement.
{"formula": "YHBrCl", "space_group": "R3m", "property": "relaxed structure and formation energy", "method": {"name": "r²SCAN+rVV10", "program": "dft", "known_error": "On layered crystals in our tests, it missed measured formation enthalpies by 0.08 eV per atom and volumes by 1.9% on average. Its competing phases and elements may have used any of our builds. Put on one zero, their energies agreed within 0.13 meV per atom in nine of ten, but about one magnetic run in fifty ended in another state."}, "notes": ["A learned potential took the relaxation's first steps, and DFT finished it. No distortion of lower symmetry was looked for, except any that an order of spins or orbitals brings, so the crystal may be unstable against one.", "The hull is built from a list of measured and predicted phases of these elements, in the same method. Most of those were relaxed by a learned potential and then loosely by DFT, which in a few left the potential's cell as it was.", "In our tests the cohesive energies of 22 transition metals missed by 0.4 eV per atom on average, and a compound carries its elements' errors in proportion.", "The formation energy leaves out zero-point energy, which matters with so much hydrogen.", "Our list of phases has no other structure of this formula, so none was compared.", "The gap of a halide in r²SCAN+rVV10 is typically 25 to 35% too narrow, by our tests."], "structure": {"cell": {"a": 3.773, "c": 20.257}, "sites": [["Y", "3a", 0, 0, 0], ["H", "3a", 0, 0, 0.3343], ["Br", "3a", 0, 0, 0.762], ["Cl", "3a", 0, 0, 0.5813]], "relaxed_in": "r²SCAN+rVV10", "before_relaxation": {"source": "a calculated one from the Alexandria database", "space_group": "R3m", "cell": {"a": 3.807, "c": 22.097}, "sites": [["Y", "3a", 0, 0, 0], ["H", "3a", 0, 0, 0.3344], ["Br", "3a", 0, 0, 0.7545], ["Cl", "3a", 0, 0, 0.5881]]}}, "values": {"formation_energy_eV_per_atom": -1.934, "energy_above_hull_meV_per_atom": 2, "cohesive_energy_eV_per_atom": 4.3, "band_gap_eV": 4.36, "gap_is_direct": false, "least_direct_gap_eV": 4.38, "density_g_per_cm3": 4.09, "volume_Å3_per_atom": 20.82, "magnetic_order": "none", "dimensions_of_bonding": 2, "is_polar": true, "nearest_neighbours_Å": {"Y–H": 2.18, "Y–Cl": 2.78, "H–Br": 2.9}, "neighbours": {"Y": "3 H at 2.18 Å, 3 Cl at 2.78 Å and 3 Br at 2.91 Å", "H": "3 Y at 2.18 Å", "Br": "3 H at 2.90 Å and 3 Y at 2.91 Å", "Cl": "3 Y at 2.78 Å"}, "shortest_distances_of_other_pairs_Å": {"Y–Y": 3.77}, "lowest_mixture_of_other_formulas": [{"formula": "YHBr2", "space_group": "P6_3/mmc", "share_of_atoms": 0.5, "formation_energy_eV_per_atom": -1.758, "structure_is_by_analogy": true}, {"formula": "YHCl2", "space_group": "P6_3/mmc", "share_of_atoms": 0.5, "formation_energy_eV_per_atom": -2.114, "structure_is_from": "OQMD"}], "energy_above_that_mixture_meV_per_atom": 2}, "notes_on_the_results": {"notes": ["Through its 3 H, 3 Br and 3 Cl, Y shares faces with 6 Y.", "The strongest bonds, judged by their lengths, form layers, and the shortest contact between those is Br–Cl at 3.78 Å.", "The formation energy is relative to hcp Y (ferromagnetic in r²SCAN+rVV10, unlike the real metal; the moments lower that metal by about 40 meV per Y atom), H₂ molecules, solid Br₂ and Cl₂ molecules.", "No moments survive from a start with parallel spins.", "The band gap is indirect, from the zone-boundary point k = (0, 0, 1.5) to a point near k = (0.16, 0, 0). The least direct gap lies at the zone-boundary point k = (0, 0, 1.5). Here k is in the reciprocal axes of the conventional cell."]}, "run_times": {"relaxation_and_ground_state": ["The learned potential PET-MAD, first guess at the structure, which DFT may not use (4 atoms): 15 s on 4 vCPUs (AMD EPYC).", "r²SCAN+rVV10 single point (4 atoms, 108 k-points, spin-polarised): 6 s on 4 vCPUs (AMD EPYC).", "r²SCAN+rVV10 relaxation, 2 runs (4 atoms): 8 s (108 k-points, 7 steps) and 9 s (500 k-points, 2 steps) on 4 vCPUs (AMD EPYC).", "r²SCAN+rVV10 single point with band energies, 2 runs (4 atoms, 108 k-points): 5 s (bands at 15 k-points) and 6 s (bands at 96 k-points) on 4 vCPUs (AMD EPYC).", "Together these used 3.3 vCPU-minutes."]}}